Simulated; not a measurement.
{"material": "A free film of polar orthorhombic (Pca2₁) HfO2 with (001) faces, 6 layers of cations thick, at its crystal's own lattice, with 4 × (H2O taken up) on each face of the cell", "series": ["A free film of polar orthorhombic (Pca2₁) HfO2 with (001) faces, 6 layers of cations thick, at its crystal's own lattice, with both faces ended alike. What changes is the ending.", "A free film of HfO2 with faces that come from the fluorite cube's {100}, 6 layers of cations thick, at its crystal's own lattice, with 4 × (H2O taken up) on each face of the cell. What changes is the phase and its face.", "A free film of polar orthorhombic (Pca2₁) HfO2 with (001) faces, 6 layers of cations thick, at its crystal's own lattice, with n × (H2O taken up) on each face of the cell. What changes is the number n.", "A free film of a compound in the phase polar orthorhombic (Pca2₁) with (001) faces, 6 layers of cations thick, at its crystal's own lattice, with 4 × (H2O taken up) on each face of the cell. What changes is the compound.", "A free film of polar orthorhombic (Pca2₁) HfO2 with (001) faces, 6 layers of cations thick, at its crystal's own lattice, with 4 × (H2O taken up) on each face of the cell. What changes is what cancels the polarisation's bound charge."], "method": "Plane-wave PAW DFT in VASP 6.6.1, with static nuclei and a 600 eV cutoff, on a neutral periodic film of Hf12O32H16 with 14 Å of vacuum and a dipole correction. It was cut from the crystal's r²SCAN+rVV10 structure (indexed on a cell of 5.225, 5.015 and 5.038 Å at 90.0°, 90.0° and 90.0°), with a face of 5.015 × 5.225 Å at 90.0°. Energies are on a 2×2 k-mesh that is shifted off Γ. Levels are on a 2×2 one with Γ, which can miss a band's edge, and so are HSE06's energies, as differences from r²SCAN+rVV10's. One-shot HSE06 is HSE06's energy and levels on r²SCAN+rVV10's orbitals, without self-consistency. There is no vibrational energy, substrate or electrode. The learned potential PET-MAD, with an electrostatic term of ours, relaxed 1488 arrangements of a face on 1 cut of the crystal, with the inside held, and then 77 whole films. It also relaxed 2 starts made from the forms that like films take at another thickness or strain, in a smaller cell or in a like compound. This film comes from such a start. With steps from PET-MAD, r²SCAN+rVV10 relaxed 6 structures, and this is the lowest. The others ended +0.06, +0.06, +0.07, +0.07 and +0.11 eV from it. One that only DFT keeps may have little or no barrier against leaving its phase. No larger cell was searched, and no other phase unless this film or a like one fell into it. Every atom was free, with no symmetry. The other functionals' values are single points on that structure and on its crystal's. By our own marks, a film keeps its phase if at most a twentieth of its middle layers' bonds break, as few are new, and as vectors they lie within 0.35 Å of the crystal's on average. A bond that moves by over 1.2 Å counts as broken.", "known_errors": ["r²SCAN+rVV10's adsorption energies of water, with no vibrations, against 10 heats measured on oxides' powders: 39% off on average (our mark is 25%), and 10 are too large in size; the changes between them are 59% off (mark 50%), and 26 of 33 go the right way. This missed our marks.", "r²SCAN+rVV10's adsorption energies of water and ammonia, with no vibrations, against 6 from thermal desorption off single faces of TiO2 and MgO: 24% off on average (our mark is 25%), and 5 are too large in size; the changes between them are 40% off (mark 50%), and 6 of 6 go the right way. This met our marks.", "r²SCAN+rVV10's surface energies with water, against 7 measured on powders: 62% off on average (our mark is 25%), and 0 are too large in size; the changes between them are 92% off (mark 50%), and 13 of 17 go the right way. This missed our marks.", "The crystals' ionisation energies in HSE06, one-shot or self-consistent, against 9 from photoemission on oxides and GaN: 7% off on average (our mark is 10%), and 3 are too large in size; the changes between them are 71% off (mark 50%), and 24 of 27 go the right way. This missed our marks.", "A search with twice the effort, from another seed, found a lower form, by over 0.02 J/m², in 3 of 34 films with an ending or moved ions that keep their phase. The largest gain was 0.09 J/m², or 8% of their mean surface energy.", "The records give the forms so found, but a film with no such start may have missed as much.", "With hydrogen on the faces, the levels depend on which of several nearly tied arrangements is lowest. In 33 of our first 94 watered films with several forms, those within 0.1 eV of each other differed by over 0.5 eV in the vacuum's step, and by up to 1.9 eV, or 30% of an ionisation energy.", "In PBEsol, Quantum ESPRESSO's energies for each area differ from VASP's by 1.1% on average, in 82 of our bare films.", "On average over the 348 of our bare HfO2 films that had both, one-shot HSE06 differs from self-consistent HSE06 by 0.3% in the energy for each area, +0.05 eV (+0.6%) in the ionisation energy and +0.13 eV (+2.5%) in the gap.", "Another code, our DFT code, with its own PAW files, puts the polar, antipolar and tetragonal crystals' r²SCAN+rVV10 energies over the monoclinic's within 2.1 meV per cation of VASP's, and within 3.5%."], "doubts": ["Some of these results are doubtful; see the notes after them."], "thickness_at_the_crystal's_density_nm": 1.51, "r²SCAN+rVV10_phase": "Of the 42 bonds that its middle has as cut, it has broken 2, and it has made 4 new. As vectors they lie 0.60 Å from the crystal's. The coordination there is 6.7. So it has left its phase, as it was cut. Of the compound's crystals that we calculated, each turned and strained to fit, the nearest to its middle is monoclinic (P2₁/c), with the atoms a root-mean-square 0.11 Å off, and the next is tetragonal (P4₂/nmc), at 0.38 Å.", "energies": {"about": "The film's energy over that of its crystal and the gases, for the area of its two faces, so it's their mean. The cell takes up 8 H2O, as free molecules at 0 K.", "excess_energy_J_per_m2": {"r²SCAN+rVV10": -1.058, "r²SCAN": -1.004, "PBEsol": -1.12, "LDA": -1.854, "one-shot HSE06": -0.797, "HSE06": -0.815}, "the_compound's_usual_phase": "monoclinic (P2₁/c)", "the_film's_energy_over_that_phase's_crystal_and_the_gases_meV_per_cation": {"r²SCAN+rVV10": -243.5, "r²SCAN": -212.0, "PBEsol": -245.1, "LDA": -456.6, "one-shot HSE06": -145.4, "HSE06": -149.7}, "its_own_crystal's_part_of_that_meV_per_cation": {"r²SCAN+rVV10": 44.8, "r²SCAN": 61.7, "PBEsol": 60.0, "LDA": 48.6, "one-shot HSE06": 71.9, "HSE06": 72.4}, "coverage": "15.27 × (H2O taken up) per nm²", "energy_of_the_change_from_the_bare_film_eV": {"for": "each (H2O taken up)", "r²SCAN+rVV10": -1.205, "r²SCAN": -1.052, "PBEsol": -1.07, "LDA": -1.498, "one-shot HSE06": -0.891, "HSE06": -0.896, "methods_agree_on_the_sign": "yes"}}, "r²SCAN+rVV10_stress": {"about": "The film's stress beyond its crystal's, as the mean of its two faces. It's positive where a face would shrink, and x is along the cell's first axis.", "excess_stress_N_per_m": {"xx": -7.59, "yy": -8.0, "xy": 0.21}}, "r²SCAN+rVV10_polarisation": {"the_crystal's_bound_charge_by_formal_charges": "0.91 e on each face of the cell (56 μC/cm²), positive on the bottom"}, "levels_eV": {"the_top's_vacuum_over_the_bottom's": {"r²SCAN+rVV10": 1.54, "r²SCAN": 1.55, "PBEsol": 1.55, "LDA": 1.58, "HSE06": 1.57}, "about_the_edges": "Against the vacuum beside each face. The film's own edges are its last filled and first empty levels, wherever in the film they lie.", "the_film's_own_edges": {"r²SCAN+rVV10": {"top": {"ionisation_energy": 6.65, "electron_affinity": 2.6}, "bottom": {"ionisation_energy": 5.11, "electron_affinity": 1.06}, "gap": 4.05}, "one-shot HSE06": {"top": {"ionisation_energy": 7.39, "electron_affinity": 2.54}, "bottom": {"ionisation_energy": 5.85, "electron_affinity": 1.0}, "gap": 4.86}, "HSE06": {"top": {"ionisation_energy": 7.39, "electron_affinity": 2.63}, "bottom": {"ionisation_energy": 5.82, "electron_affinity": 1.06}, "gap": 4.77}}}, "r²SCAN+rVV10_structure": {"about": "Coordinations are Hoppe's effective ones, with their weighted bond lengths. An anion's charge is Bader's, with its hydrogens'. A face's anions are those down to 1.2 Å under its outer layer of cations.", "space_group_within_0.05_A": "P1", "its_cut_leaves_two_like_faces": false, "the_crystal": {"coordination": 6.8, "bond_A": 2.131, "bader_charge_e": 2.66, "anions": ["4 O on 3 cations at 2.10 Å, -1.32 e", "4 O on 4 cations at 2.17 Å, -1.34 e"]}, "layers_of_cations_from_the_top": {"coordination": [6.8, 6.7, 6.7, 6.7, 6.7, 6.8], "bond_A": [2.112, 2.111, 2.109, 2.109, 2.111, 2.115], "bader_charge_e": [2.68, 2.65, 2.65, 2.65, 2.65, 2.68]}, "spacings_between_them_A": [2.779, 2.325, 2.811, 2.327, 2.772], "their_changes_from_the_crystal's_percent": [10.3, -7.7, 11.6, -7.6, 10.0], "each_face's_anions_and_any_foreign_ones_inside": {"top": ["2 O on 3 cations at 2.07 Å, -1.29 e", "4 OH on 2 cations at 2.17 Å, -0.69 e", "2 OH2 on 0 cations, -0.01 e"], "bottom": ["2 O on 3 cations at 2.07 Å, -1.29 e", "4 OH on 2 cations at 2.17 Å, -0.69 e", "2 OH2 on 0 cations, -0.00 e"]}, "cell_A": [[5.015, 0.0, 0.0], [0.0, 5.225, 0.0], [0.0, 0.0, 35.3]], "fractional_positions": {"H": "0.5366 0.8148 0.8012; 0.4587 0.3148 0.8012; 0.4852 0.4918 0.7665; 0.5105 0.9918 0.7665; 0.8879 0.9265 0.7548; 0.1082 0.4265 0.7548; 0.3011 0.1998 0.7210; 0.6947 0.6998 0.7210; 0.8059 0.7967 0.2962; 0.1917 0.3042 0.2922; 0.5880 0.5582 0.2620; 0.4775 0.0493 0.2618; 0.9253 0.9954 0.2511; 0.8200 0.8526 0.2155; 0.7458 0.3236 0.2147; 0.5010 0.4689 0.1988", "O": "0.6010 0.9765 0.7910; 0.3943 0.4765 0.7910; 0.9272 0.9283 0.7278; 0.0687 0.4282 0.7278; 0.4377 0.0662 0.7177; 0.5582 0.5663 0.7177; 0.0401 0.0420 0.6608; 0.9557 0.5420 0.6608; 0.5387 0.2864 0.6461; 0.4571 0.7864 0.6461; 0.9951 0.8198 0.5875; 0.0006 0.3198 0.5875; 0.4952 0.3481 0.5745; 0.5007 0.8481 0.5744; 0.0588 0.8986 0.5168; 0.9371 0.3986 0.5168; 0.5588 0.1001 0.4999; 0.4368 0.5998 0.4998; 0.0005 0.1502 0.4422; 0.9954 0.6505 0.4420; 0.5007 0.6795 0.4292; 0.4955 0.1791 0.4291; 0.9605 0.2099 0.3706; 0.0358 0.7096 0.3701; 0.4592 0.4608 0.3563; 0.5386 0.9606 0.3558; 0.0599 0.4356 0.2990; 0.9385 0.9361 0.2989; 0.5745 0.5792 0.2894; 0.4293 0.0784 0.2878; 0.8723 0.0212 0.2243; 0.6642 0.4953 0.2125", "Hf": "0.7791 0.2426 0.6927; 0.2166 0.7426 0.6927; 0.7119 0.5806 0.6140; 0.2839 0.0805 0.6140; 0.7862 0.0875 0.5481; 0.2096 0.5874 0.5481; 0.2862 0.9115 0.4685; 0.7099 0.4112 0.4685; 0.2130 0.4187 0.4027; 0.7836 0.9177 0.4025; 0.7216 0.2613 0.3244; 0.2791 0.7569 0.3237"}}, "notes_on_the_results": {"doubts": ["This film has left the phase that it was cut from, so its values are those of the lowest form that was found, and its energy for each area isn't that phase's surface energy. ", "Some of its molecules are on no cation, and can turn at little cost, so its levels and the vacuum's step are those of just one of many nearly tied arrangements.", "The bare film leaves this phase, so the energy of the change from it includes that, and is only rough. "]}, "run_times": ["a crystal's r²SCAN+rVV10 relaxation in VASP, with steps from PET-MAD, 6 runs (12 atoms): 264 to 519 s each on 8 vCPUs (AMD EPYC).", "a search of the faces with the learned potential PET-MAD, 5 runs (36 to 60 atoms): 380 to 1,288 s each on 16 vCPUs (AMD EPYC, Intel Xeon).", "a film's r²SCAN+rVV10 relaxation in VASP, with steps from PET-MAD, 18 runs (36 to 60 atoms): 500 to 4,867 s each on 16 vCPUs (AMD EPYC, Intel Xeon).", "relaxations with the learned potential PET-MAD, 3 runs (36 to 60 atoms): 49 to 85 s each on 8 vCPUs (AMD EPYC, Intel Xeon).", "a film's single points in VASP, in r²SCAN+rVV10, r²SCAN, PBEsol and the LDA, with Bader's charges by critic2, 2 runs (36 to 60 atoms): 592 to 934 s each on 16 vCPUs (AMD EPYC).", "a film's one-shot HSE06 single point in VASP, after one in r²SCAN+rVV10, 2 runs (36 to 60 atoms): 302 to 551 s each on 16 vCPUs (AMD EPYC).", "a film's HSE06 single point in VASP, after one in r²SCAN+rVV10, 2 runs (36 to 60 atoms): 1,267 to 2,030 s each on 32 vCPUs (AMD EPYC, Intel Xeon).", "a crystal's single points in VASP, in r²SCAN+rVV10, r²SCAN, PBEsol and the LDA, with Bader's charges by critic2, 2 runs (12 atoms): 144 to 257 s each on 8 vCPUs (AMD EPYC).", "a crystal's one-shot HSE06 single point in VASP, after one in r²SCAN+rVV10, 3 runs (12 atoms): 109 to 135 s each on 8 vCPUs (AMD EPYC).", "a crystal's HSE06 single point in VASP, after one in r²SCAN+rVV10 (12 atoms): 427 s on 16 vCPUs (AMD EPYC).", "a crystal's HSE06 single point in VASP, after one in r²SCAN+rVV10, 2 runs (12 atoms): 583 to 599 s each on 32 vCPUs (AMD EPYC).", "a crystal's r²SCAN+rVV10 relaxation in VASP, with steps from PET-MAD, 3 runs (12 to 24 atoms): 415 to 482 s each on 16 vCPUs (AMD EPYC).", "a crystal's single points in VASP, in r²SCAN+rVV10, r²SCAN, PBEsol and the LDA, with Bader's charges by critic2 (12 atoms): 176 s on 16 vCPUs (AMD EPYC).", "a film's relaxation in VASP, with steps from PET-MAD, with no result: 3,354 s on 16 vCPUs (Intel Xeon).", "a molecule's r²SCAN+rVV10 relaxation in VASP, and its single points in the other functionals (3 atoms): 457 s on 16 vCPUs (AMD EPYC)."]}